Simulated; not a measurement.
{"material": "LaS on Si(001)", "family": "metallic compounds on silicon and germanium", "design": {"semiconductor": "Si", "face": "(001)", "contact": "LaS"}, "name": "LaS on Si(001)", "semiconductor": "Si", "semiconductor_face": "(001)", "contact": "LaS", "contact_structure": "relaxed from COD 1539531", "contact_space_group": "Fm-3m", "spin": "none, so any magnetic order is left out", "terminating_element": null, "segregated_element": null, "method": "Periodic cells of alternating semiconductor and contact, each with two interfaces and its own orientation of the contact, which takes the strain. The learned potential PET-MAD chose each cell's endings and arrangement. Our DFT code then relaxed all but the semiconductor's middle in r²SCAN (PAW, 480 eV). A barrier joins r²SCAN's Fermi level to the bulk's HSE06 band edges through the electrostatic potential in that middle, with spin–orbit coupling in the valence edge. It and the interface energy are means of the cell's two interfaces. The interface energy is against the bulk semiconductor and the strained contact, whose strain energy is the learned potential's, at the chemical potentials given, which are in the middle of any range that is left free, and against the pure element for any added atoms. That with no reservoir has each cell at the potentials that favour it least, of those that the two crystals allow. A relaxation has settled once its forces are under 0.12 eV/Å and the next step promises under 0.03 eV, or once they are under 0.35 eV/Å and two steps have gained under 0.03 eV.", "check_against_measurements": {"summary": "This method failed its comparison with measurements on such contacts. Against published barriers of 12 compound contacts on Si and Ge, half of them sputtered nitrides and most with one reading, it was 0.30 eV off (root mean square). The difference between two contacts was 0.36 eV off, which is worse than the 0.26 eV of predicting none, and had the right sign in only 7 of 18 pairs that differ by 0.2 eV or more. Three of the nitrides, including the worst miss, had an amorphous layer at the interface, which the calculation lacks, but it fails without them too. SiGe and interface energies are unchecked. So these values are this method's, and aren't known to be a real contact's.", "properties": {}}, "notes": ["every interface is clean and at 0 K; the search lets the outer 3 to 4 Å of each crystal mix, which for a reactive metal can take up most or all of the contact, as that may be only 11 Å thick", "the search is short and can miss the lowest arrangement, and the barriers have no image lowering or band bending", "the k-mesh is shifted to leave out the zone's centre, so states at a band's very edge aren't sampled; a negative barrier means that the Fermi level lies in the band, and its size is rough", "VASP supplied the band edges' small steps from the k-mesh to the true extrema, and the spin–orbit shift"], "electron_barrier_eV": 0.32, "hole_barrier_eV": 0.8, "hse06_band_gap_eV": 1.12, "interface_energy_J_per_m2": 1.05, "interface_energy_with_no_reservoir_J_per_m2": 1.4, "values_are": "means over the cells", "cells_without_a_result": 0, "barrier_standard_error_eV": 0.21, "barrier_standard_error_is": "from these cells' scatter", "chemical_potentials_against_the_elements_eV": {"Si": 0.0, "La": -2.44, "S": -2.44}, "cells": [{"contact_face": "(311)", "contact_strains_percent": [6.7, -3.5], "area_angstrom2": 88.8, "formula": "La21S23Si108", "electron_barrier_eV": 0.11, "hole_barrier_eV": 1.0, "interface_energy_J_per_m2": 0.99, "k_mesh": [4, 2, 1], "largest_force_eV_per_angstrom": 0.08, "relaxation_settled": true, "thickest_mixed_layer_angstrom": 0.0, "contact_atoms": 44, "contact_atoms_over_3.6_angstrom_from_the_semiconductors": 30, "structure_from_the_learned_potential": {"lattice_angstrom": [[-7.693, 0.0, 0.0], [-3.846, -11.539, 0.0], [3.196, 4.983, 38.364]], "species": ["La", "La", "La", "S", "S", "S", "La", "S", "S", "S", "La", "La", "Si", "Si", "Si", "Si", "Si", "Si", "Si", "Si", "Si", "Si", "Si", "Si", "Si", "Si", "Si", "Si", "Si", "Si", "Si", "Si", "Si", "Si", "Si", "Si", "Si", "Si", "Si", "Si", "Si", "Si", "Si", "Si", "Si", "Si", "Si", "Si", "Si", "Si", "Si", "Si", "Si", "Si", "Si", "Si", "Si", "Si", "Si", "Si", "Si", "Si", "Si", "Si", "Si", "Si", "Si", "Si", "Si", "Si", "Si", "Si", "Si", "Si", "Si", "Si", "Si", "Si", "Si", "Si", "Si", "Si", "Si", "Si", "Si", "Si", "Si", "Si", "Si", "Si", "Si", "Si", "Si", "Si", "Si", "Si", "Si", "Si", "Si", "Si", "Si", "Si", "Si", "Si", "Si", "Si", "Si", "Si", "Si", "Si", "Si", "Si", "Si", "Si", "Si", "Si", "Si", "Si", "Si", "Si", "La", "S", "La", "S", "La", "S", "S", "S", "La", "La", "La", "S", "S", "S", "La", "La", "La", "S", "S", "S", "La", "La", "La", "S", "S", "S", "La", "La", "La", "S", "S", "S"], "cartesian_positions_angstrom": [[-7.883, -3.082, -16.045], [-5.569, -10.867, -15.524], [-6.632, -6.905, -15.721], [-6.796, -0.614, -15.061], [-4.127, -8.355, -15.057], [-5.162, -4.421, -15.007], [-2.862, -5.793, -13.78], [-3.865, -0.09, -13.444], [-8.115, -3.966, -13.4], [-8.141, -7.635, -13.334], [-10.064, -9.817, -13.26], [-5.72, -2.339, -12.84], [-0.568, 0.02, -11.659], [-4.424, -7.639, -11.621], [-6.934, -7.638, -11.456], [-3.007, -0.002, -11.439], [-3.319, -3.87, -11.44], [-8.601, -3.882, -11.296], [-7.552, -9.595, -10.257], [-3.941, -9.589, -10.276], [-7.816, -1.867, -10.252], [-7.709, -5.786, -10.177], [-3.878, -5.804, -10.174], [-3.738, -1.902, -10.18], [-9.602, -9.609, -8.998], [-5.789, -1.905, -8.962], [-5.79, -5.675, -8.816], [-9.636, -5.892, -8.817], [-5.747, -9.591, -8.76], [-1.908, -1.92, -8.712], [-9.617, -11.518, -7.582], [-5.773, -3.773, -7.487], [-9.609, -7.778, -7.479], [-5.772, -7.634, -7.468], [-1.92, -3.915, -7.475], [-5.761, -11.516, -7.412], [-7.692, -7.701, -6.116], [-7.691, -3.842, -6.118], [-3.843, -7.699, -6.12], [-3.848, -3.841, -6.124], [-3.876, 0.002, -6.132], [0.037, 0.006, -6.127], [-7.693, -5.77, -4.76], [-7.693, -1.923, -4.76], [-3.846, -5.77, -4.76], [-3.846, -1.923, -4.76], [-7.693, -9.616, -4.76], [-3.846, -9.616, -4.76], [-5.77, -9.616, -3.4], [-5.77, -5.77, -3.4], [-9.616, -9.616, -3.4], [-1.923, -5.77, -3.4], [-1.923, -1.923, -3.4], [-5.77, -1.923, -3.4], [-5.77, -7.693, -2.04], [-5.77, -3.846, -2.04], [-9.616, -7.693, -2.04], [-1.923, -3.846, -2.04], [-1.923, 0.0, -2.04], [-5.77, 0.0, -2.04], [0.0, 0.0, -0.68], [-3.846, -7.693, -0.68], [-3.846, 0.0, -0.68], [-7.693, -7.693, -0.68], [-7.693, -3.846, -0.68], [-3.846, -3.846, -0.68], [-3.846, -9.616, 0.68], [-3.846, -5.77, 0.68], [-7.693, -9.616, 0.68], [-7.693, -5.77, 0.68], [-7.693, -1.923, 0.68], [-3.846, -1.923, 0.68], [-5.77, -1.923, 2.04], [-9.616, -9.616, 2.04], [-1.923, -1.923, 2.04], [-5.77, -9.616, 2.04], [-5.77, -5.77, 2.04], [-1.923, -5.77, 2.04], [-5.77, 0.0, 3.4], [-9.616, -7.693, 3.4], [-1.923, 0.0, 3.4], [-5.77, -7.693, 3.4], [-5.77, -3.846, 3.4], [-1.923, -3.846, 3.4], [-3.846, -3.846, 4.76], [-3.846, 0.0, 4.76], [-7.693, -3.846, 4.76], [0.0, 0.0, 4.76], [-3.846, -7.693, 4.76], [-7.693, -7.693, 4.76], [-3.848, -1.927, 6.123], [-7.652, -9.609, 6.13], [-7.7, -1.931, 6.128], [-3.885, -9.614, 6.12], [-3.857, -5.768, 6.117], [-7.69, -5.773, 6.121], [-9.622, -9.614, 7.389], [-1.931, -5.684, 7.458], [-5.77, -2.022, 7.478], [-5.772, -5.839, 7.493], [-1.932, -1.878, 7.498], [-5.758, -9.61, 7.588], [-9.651, -7.661, 8.689], [-5.762, -0.022, 8.686], [-1.942, -3.767, 8.868], [-5.774, -3.976, 8.88], [-5.746, -11.545, 8.949], [-5.727, -7.679, 8.997], [-7.834, -7.66, 10.149], [-3.95, -0.028, 10.161], [-11.398, -11.542, 10.194], [-7.712, -3.873, 10.242], [-3.851, -3.964, 10.263], [-3.668, -7.655, 10.304], [-4.531, -1.986, 11.35], [-8.479, -9.62, 11.322], [-7.027, -1.926, 11.514], [-8.387, -5.799, 11.553], [-3.199, -9.643, 11.574], [-3.141, -5.748, 11.759], [-5.826, -7.139, 12.644], [-3.174, -1.986, 13.126], [-5.193, -11.259, 13.235], [-7.518, -9.491, 13.277], [-8.323, -3.624, 13.638], [-5.866, -4.938, 14.65], [-7.095, -1.076, 14.862], [-4.473, -8.757, 14.768], [-9.59, -10.077, 15.292], [-4.592, -2.45, 15.573], [-3.326, -6.256, 15.534], [-7.144, -11.507, 16.373], [-8.491, -7.647, 16.356], [-2.011, -3.813, 16.336], [-5.938, -9.026, 17.251], [-7.214, -5.221, 17.329], [-0.798, -1.367, 17.371], [-5.915, -2.758, 18.167], [-11.0, -10.407, 18.037], [-4.628, -6.58, 18.116], [-4.648, -0.289, 19.043], [-9.763, -7.953, 18.982], [-3.338, -4.125, 19.033], [-8.557, -5.535, 20.041], [-2.116, -1.658, 20.01], [-7.169, -9.34, 19.849], [-7.218, -3.072, 20.767], [-4.602, -10.722, 20.722], [-5.909, -6.878, 20.769], [-3.365, -8.26, 21.626], [-4.677, -4.411, 21.703], [-6.012, -0.621, 21.778]]}, "structure_relaxed_in_r2scan": {"lattice_angstrom": [[-7.693, 0.0, 0.0], [-3.846, -11.539, 0.0], [3.176, 5.025, 38.371]], "species": ["La", "La", "La", "S", "S", "S", "La", "S", "S", "S", "La", "La", "Si", "Si", "Si", "Si", "Si", "Si", "Si", "Si", "Si", "Si", "Si", "Si", "Si", "Si", "Si", "Si", "Si", "Si", "Si", "Si", "Si", "Si", "Si", "Si", "Si", "Si", "Si", "Si", "Si", "Si", "Si", "Si", "Si", "Si", "Si", "Si", "Si", "Si", "Si", "Si", "Si", "Si", "Si", "Si", "Si", "Si", "Si", "Si", "Si", "Si", "Si", "Si", "Si", "Si", "Si", "Si", "Si", "Si", "Si", "Si", "Si", "Si", "Si", "Si", "Si", "Si", "Si", "Si", "Si", "Si", "Si", "Si", "Si", "Si", "Si", "Si", "Si", "Si", "Si", "Si", "Si", "Si", "Si", "Si", "Si", "Si", "Si", "Si", "Si", "Si", "Si", "Si", "Si", "Si", "Si", "Si", "Si", "Si", "Si", "Si", "Si", "Si", "Si", "Si", "Si", "Si", "Si", "Si", "La", "S", "La", "S", "La", "S", "S", "S", "La", "La", "La", "S", "S", "S", "La", "La", "La", "S", "S", "S", "La", "La", "La", "S", "S", "S", "La", "La", "La", "S", "S", "S"], "cartesian_positions_angstrom": [[-7.856, -3.107, -16.061], [-5.529, -10.852, -15.599], [-6.617, -6.906, -15.764], [-6.778, -0.607, -15.08], [-4.122, -8.337, -15.073], [-5.188, -4.361, -15.045], [-2.889, -5.82, -13.867], [-3.82, -0.1, -13.467], [-8.115, -3.974, -13.392], [-8.13, -7.648, -13.324], [-10.087, -9.84, -13.319], [-5.738, -2.31, -12.892], [-0.532, 0.04, -11.65], [-4.436, -7.642, -11.614], [-6.929, -7.643, -11.459], [-2.978, -0.006, -11.46], [-3.314, -3.897, -11.446], [-8.617, -3.89, -11.297], [-7.538, -9.605, -10.259], [-3.959, -9.578, -10.259], [-7.814, -1.87, -10.246], [-7.721, -5.784, -10.191], [-3.884, -5.811, -10.18], [-3.745, -1.915, -10.21], [-9.605, -9.609, -8.997], [-5.787, -1.906, -8.947], [-5.795, -5.67, -8.817], [-9.647, -5.896, -8.821], [-5.746, -9.596, -8.747], [-1.919, -1.932, -8.727], [-9.617, -11.519, -7.582], [-5.779, -3.774, -7.481], [-9.61, -7.776, -7.477], [-5.775, -7.632, -7.471], [-1.928, -3.922, -7.481], [-5.763, -11.527, -7.414], [-7.693, -7.699, -6.114], [-7.7, -3.842, -6.12], [-3.846, -7.7, -6.12], [-3.851, -3.842, -6.122], [-3.88, 0.003, -6.131], [0.038, 0.006, -6.125], [-7.693, -5.77, -4.76], [-7.693, -1.923, -4.76], [-3.846, -5.77, -4.76], [-3.846, -1.923, -4.76], [-7.693, -9.616, -4.76], [-3.846, -9.616, -4.76], [-5.77, -9.616, -3.4], [-5.77, -5.77, -3.4], [-9.616, -9.616, -3.4], [-1.923, -5.77, -3.4], [-1.923, -1.923, -3.4], [-5.77, -1.923, -3.4], [-5.77, -7.693, -2.04], [-5.77, -3.846, -2.04], [-9.616, -7.693, -2.04], [-1.923, -3.846, -2.04], [-1.923, 0.0, -2.04], [-5.77, 0.0, -2.04], [0.0, 0.0, -0.68], [-3.846, -7.693, -0.68], [-3.846, 0.0, -0.68], [-7.693, -7.693, -0.68], [-7.693, -3.846, -0.68], [-3.846, -3.846, -0.68], [-3.846, -9.616, 0.68], [-3.846, -5.77, 0.68], [-7.693, -9.616, 0.68], [-7.693, -5.77, 0.68], [-7.693, -1.923, 0.68], [-3.846, -1.923, 0.68], [-5.77, -1.923, 2.04], [-9.616, -9.616, 2.04], [-1.923, -1.923, 2.04], [-5.77, -9.616, 2.04], [-5.77, -5.77, 2.04], [-1.923, -5.77, 2.04], [-5.77, 0.0, 3.4], [-9.616, -7.693, 3.4], [-1.923, 0.0, 3.4], [-5.77, -7.693, 3.4], [-5.77, -3.846, 3.4], [-1.923, -3.846, 3.4], [-3.846, -3.846, 4.76], [-3.846, 0.0, 4.76], [-7.693, -3.846, 4.76], [0.0, 0.0, 4.76], [-3.846, -7.693, 4.76], [-7.693, -7.693, 4.76], [-3.85, -1.93, 6.119], [-7.652, -9.611, 6.127], [-7.699, -1.931, 6.128], [-3.887, -9.614, 6.118], [-3.852, -5.769, 6.118], [-7.689, -5.774, 6.121], [-9.622, -9.606, 7.392], [-1.927, -5.681, 7.464], [-5.769, -2.027, 7.479], [-5.769, -5.84, 7.492], [-1.936, -1.882, 7.493], [-5.763, -9.615, 7.584], [-9.651, -7.654, 8.702], [-5.773, -0.022, 8.675], [-1.94, -3.763, 8.872], [-5.773, -3.98, 8.88], [-5.76, -11.55, 8.947], [-5.741, -7.69, 8.981], [-7.839, -7.647, 10.177], [-3.973, -0.014, 10.166], [-11.398, -11.545, 10.177], [-7.712, -3.842, 10.241], [-3.844, -3.962, 10.264], [-3.687, -7.66, 10.278], [-4.533, -1.98, 11.356], [-8.522, -9.611, 11.345], [-7.017, -1.913, 11.51], [-8.393, -5.761, 11.552], [-3.251, -9.648, 11.553], [-3.126, -5.752, 11.752], [-5.801, -7.165, 12.702], [-3.165, -1.976, 13.117], [-5.181, -11.247, 13.341], [-7.56, -9.46, 13.295], [-8.256, -3.588, 13.729], [-5.851, -4.986, 14.682], [-7.063, -1.094, 14.881], [-4.464, -8.754, 14.77], [-9.587, -10.114, 15.393], [-4.572, -2.462, 15.59], [-3.313, -6.241, 15.549], [-7.106, -11.515, 16.364], [-8.475, -7.639, 16.37], [-1.98, -3.814, 16.342], [-5.927, -9.03, 17.246], [-7.224, -5.212, 17.31], [-0.798, -1.382, 17.365], [-5.905, -2.748, 18.178], [-10.981, -10.402, 18.038], [-4.61, -6.572, 18.129], [-4.633, -0.265, 19.062], [-9.755, -7.94, 18.992], [-3.34, -4.11, 19.017], [-8.568, -5.509, 20.038], [-2.12, -1.645, 20.001], [-7.178, -9.311, 19.83], [-7.224, -3.021, 20.789], [-4.586, -10.708, 20.744], [-5.905, -6.856, 20.779], [-3.366, -8.238, 21.605], [-4.692, -4.378, 21.693], [-6.024, -0.588, 21.776]]}}, {"contact_face": "(100)", "contact_strains_percent": [3.3, 3.3], "area_angstrom2": 74.0, "formula": "La20S21Si90", "electron_barrier_eV": 0.53, "hole_barrier_eV": 0.59, "interface_energy_J_per_m2": 1.1, "rough_electron_barriers_at_the_semiconductors_upper_and_lower_faces_from_the_field_in_its_middle_eV": [0.45, 0.61], "k_mesh": [4, 4, 1], "largest_force_eV_per_angstrom": 0.029, "relaxation_settled": true, "thickest_mixed_layer_angstrom": 0.0, "contact_atoms": 41, "contact_atoms_over_3.6_angstrom_from_the_semiconductors": 32, "structure_from_the_learned_potential": {"lattice_angstrom": [[3.846, 7.693, 0.0], [-7.693, 3.846, 0.0], [-1.767, -0.251, 41.056]], "species": ["S", "S", "S", "S", "La", "La", "La", "La", "S", "S", "S", "S", "S", "La", "La", "La", "La", "Si", "Si", "Si", "Si", "Si", "Si", "Si", "Si", "Si", "Si", "Si", "Si", "Si", "Si", "Si", "Si", "Si", "Si", "Si", "Si", "Si", "Si", "Si", "Si", "Si", "Si", "Si", "Si", "Si", "Si", "Si", "Si", "Si", "Si", "Si", "Si", "Si", "Si", "Si", "Si", "Si", "Si", "Si", "Si", "Si", "Si", "Si", "Si", "Si", "Si", "Si", "Si", "Si", "Si", "Si", "Si", "Si", "Si", "Si", "Si", "Si", "Si", "Si", "Si", "Si", "Si", "Si", "Si", "Si", "Si", "Si", "Si", "Si", "Si", "Si", "Si", "Si", "Si", "Si", "Si", "Si", "Si", "Si", "Si", "Si", "Si", "Si", "Si", "Si", "Si", "La", "La", "La", "La", "S", "S", "S", "S", "La", "La", "La", "S", "La", "S", "S", "S", "La", "La", "La", "La", "S", "S", "S", "S"], "cartesian_positions_angstrom": [[-1.959, 4.345, -19.252], [-4.105, 9.844, -19.24], [-6.054, 5.941, -19.109], [-0.11, 7.91, -19.142], [-1.261, 1.36, -18.836], [-4.903, 3.102, -18.628], [0.907, 5.049, -18.476], [-3.005, 7.199, -18.418], [-2.142, 9.204, -16.609], [-2.932, 2.99, -16.482], [-4.985, 7.342, -16.318], [2.939, 7.881, -16.351], [-0.595, 5.537, -16.12], [0.127, 8.214, -15.241], [-0.028, 2.724, -15.102], [-3.317, 5.29, -14.639], [-4.033, 9.596, -14.49], [-1.981, 7.722, -13.102], [-5.815, 4.494, -12.996], [1.987, 8.362, -12.82], [-5.74, 7.08, -12.82], [-1.922, 3.171, -12.798], [-0.055, 7.778, -11.698], [-3.897, 3.878, -11.607], [-3.777, 7.627, -11.581], [0.021, 3.709, -11.538], [0.05, 0.117, -11.527], [0.023, 5.788, -10.351], [-3.858, 9.623, -10.283], [-0.095, 9.632, -10.235], [-3.774, 5.751, -10.164], [0.019, 1.922, -10.044], [1.909, 5.784, -8.92], [-1.843, 5.764, -8.865], [-1.973, 9.624, -8.851], [-1.991, 1.928, -8.841], [-5.708, 5.766, -8.79], [1.894, 7.683, -7.503], [-1.919, 7.691, -7.5], [1.943, 3.879, -7.495], [-1.912, 3.849, -7.484], [-5.77, 3.836, -7.458], [-0.009, 7.691, -6.121], [-3.836, 3.846, -6.116], [-3.836, 7.696, -6.125], [-7.713, 3.847, -6.128], [0.014, 3.846, -6.127], [0.0, 9.616, -4.76], [-3.846, 5.77, -4.76], [-3.846, 9.616, -4.76], [0.0, 1.923, -4.76], [0.0, 5.77, -4.76], [1.923, 5.77, -3.4], [-1.923, 1.923, -3.4], [-1.923, 5.77, -3.4], [-1.923, 9.616, -3.4], [-5.77, 5.77, -3.4], [1.923, 7.693, -2.04], [-1.923, 3.846, -2.04], [-1.923, 7.693, -2.04], [-5.77, 3.846, -2.04], [-5.77, 7.693, -2.04], [-3.846, 7.693, -0.68], [-7.693, 3.846, -0.68], [0.0, 3.846, -0.68], [0.0, 7.693, -0.68], [-3.846, 3.846, -0.68], [-3.846, 9.616, 0.68], [0.0, 1.923, 0.68], [0.0, 5.77, 0.68], [0.0, 9.616, 0.68], [-3.846, 5.77, 0.68], [-1.923, 5.77, 2.04], [-1.923, 9.616, 2.04], [-5.77, 5.77, 2.04], [1.923, 5.77, 2.04], [-1.923, 1.923, 2.04], [-1.923, 7.693, 3.4], [-5.77, 3.846, 3.4], [-5.77, 7.693, 3.4], [1.923, 7.693, 3.4], [-1.923, 3.846, 3.4], [0.0, 3.846, 4.76], [0.0, 7.693, 4.76], [-3.846, 3.846, 4.76], [-3.846, 7.693, 4.76], [-3.846, 11.539, 4.76], [-0.029, 5.767, 6.176], [-0.077, 9.621, 6.11], [-3.764, 5.764, 6.12], [-3.897, 9.62, 6.119], [0.059, 1.922, 6.104], [-1.934, 1.937, 7.332], [-5.662, 5.747, 7.448], [1.903, 5.764, 7.524], [-2.023, 9.616, 7.508], [-1.919, 5.764, 7.621], [1.927, 7.789, 8.756], [-5.652, 7.643, 8.843], [-1.978, 3.701, 8.86], [-5.785, 3.862, 8.885], [-1.991, 7.75, 8.958], [0.062, 3.239, 9.98], [0.044, 8.249, 10.106], [-0.072, 0.757, 10.109], [-3.893, 3.091, 10.215], [-3.889, 7.761, 10.409], [2.23, 6.279, 11.841], [-5.388, 5.401, 11.884], [-1.662, 3.061, 12.302], [-1.75, 8.108, 12.503], [-2.921, 10.59, 13.296], [1.031, 8.375, 13.485], [-2.752, 5.519, 13.493], [1.042, 3.736, 13.585], [-0.903, 4.861, 15.835], [-4.838, 6.787, 15.844], [-2.902, 10.643, 16.106], [-1.935, 7.784, 16.093], [0.951, 8.704, 16.229], [-3.887, 3.848, 16.211], [-0.056, 1.922, 16.272], [1.958, 5.839, 16.219], [-0.001, 1.966, 19.119], [-3.844, 3.932, 19.049], [1.912, 5.78, 19.057], [-1.939, 7.72, 19.035], [0.937, 8.694, 19.197], [-2.886, 10.605, 19.197], [-0.96, 4.843, 18.964], [-4.822, 6.782, 18.976]]}, "structure_relaxed_in_r2scan": {"lattice_angstrom": [[3.846, 7.693, 0.0], [-7.693, 3.846, 0.0], [-1.721, -0.269, 40.937]], "species": ["S", "S", "S", "S", "La", "La", "La", "La", "S", "S", "S", "S", "S", "La", "La", "La", "La", "Si", "Si", "Si", "Si", "Si", "Si", "Si", "Si", "Si", "Si", "Si", "Si", "Si", "Si", "Si", "Si", "Si", "Si", "Si", "Si", "Si", "Si", "Si", "Si", "Si", "Si", "Si", "Si", "Si", "Si", "Si", "Si", "Si", "Si", "Si", "Si", "Si", "Si", "Si", "Si", "Si", "Si", "Si", "Si", "Si", "Si", "Si", "Si", "Si", "Si", "Si", "Si", "Si", "Si", "Si", "Si", "Si", "Si", "Si", "Si", "Si", "Si", "Si", "Si", "Si", "Si", "Si", "Si", "Si", "Si", "Si", "Si", "Si", "Si", "Si", "Si", "Si", "Si", "Si", "Si", "Si", "Si", "Si", "Si", "Si", "Si", "Si", "Si", "Si", "Si", "La", "La", "La", "La", "S", "S", "S", "S", "La", "La", "La", "S", "La", "S", "S", "S", "La", "La", "La", "La", "S", "S", "S", "S"], "cartesian_positions_angstrom": [[-1.956, 4.49, -19.163], [-4.139, 9.949, -19.192], [-6.122, 5.905, -19.061], [-0.13, 7.876, -19.075], [-1.289, 1.344, -18.781], [-4.954, 3.129, -18.615], [0.867, 5.086, -18.428], [-3.054, 7.238, -18.57], [-2.155, 9.138, -16.61], [-2.866, 2.908, -16.534], [-4.938, 7.234, -16.336], [2.896, 7.772, -16.315], [-0.417, 5.408, -15.922], [0.13, 8.162, -15.242], [0.02, 2.58, -15.03], [-3.196, 5.186, -14.672], [-4.097, 9.441, -14.536], [-1.989, 7.666, -13.072], [-5.804, 4.504, -12.99], [1.978, 8.32, -12.792], [-5.729, 7.069, -12.806], [-1.935, 3.11, -12.77], [-0.064, 7.753, -11.664], [-3.897, 3.875, -11.599], [-3.787, 7.625, -11.554], [0.019, 3.702, -11.524], [0.054, 0.118, -11.522], [0.018, 5.769, -10.33], [-3.859, 9.627, -10.266], [-0.099, 9.624, -10.231], [-3.775, 5.74, -10.157], [0.02, 1.913, -10.036], [1.908, 5.777, -8.906], [-1.848, 5.755, -8.852], [-1.971, 9.624, -8.838], [-1.993, 1.924, -8.841], [-5.71, 5.761, -8.782], [1.891, 7.682, -7.501], [-1.919, 7.686, -7.494], [1.945, 3.872, -7.489], [-1.914, 3.841, -7.478], [-5.772, 3.834, -7.45], [-0.009, 7.691, -6.119], [-3.838, 3.846, -6.112], [-3.836, 7.696, -6.122], [-7.716, 3.85, -6.126], [0.014, 3.843, -6.126], [0.0, 9.616, -4.76], [-3.846, 5.77, -4.76], [-3.846, 9.616, -4.76], [0.0, 1.923, -4.76], [0.0, 5.77, -4.76], [1.923, 5.77, -3.4], [-1.923, 1.923, -3.4], [-1.923, 5.77, -3.4], [-1.923, 9.616, -3.4], [-5.77, 5.77, -3.4], [1.923, 7.693, -2.04], [-1.923, 3.846, -2.04], [-1.923, 7.693, -2.04], [-5.77, 3.846, -2.04], [-5.77, 7.693, -2.04], [-3.846, 7.693, -0.68], [-7.693, 3.846, -0.68], [0.0, 3.846, -0.68], [0.0, 7.693, -0.68], [-3.846, 3.846, -0.68], [-3.846, 9.616, 0.68], [0.0, 1.923, 0.68], [0.0, 5.77, 0.68], [0.0, 9.616, 0.68], [-3.846, 5.77, 0.68], [-1.923, 5.77, 2.04], [-1.923, 9.616, 2.04], [-5.77, 5.77, 2.04], [1.923, 5.77, 2.04], [-1.923, 1.923, 2.04], [-1.923, 7.693, 3.4], [-5.77, 3.846, 3.4], [-5.77, 7.693, 3.4], [1.923, 7.693, 3.4], [-1.923, 3.846, 3.4], [0.0, 3.846, 4.76], [0.0, 7.693, 4.76], [-3.846, 3.846, 4.76], [-3.846, 7.693, 4.76], [-3.846, 11.539, 4.76], [-0.027, 5.764, 6.165], [-0.072, 9.621, 6.106], [-3.77, 5.76, 6.116], [-3.882, 9.624, 6.115], [0.066, 1.923, 6.102], [-1.927, 1.941, 7.325], [-5.662, 5.751, 7.456], [1.908, 5.77, 7.509], [-2.012, 9.619, 7.51], [-1.918, 5.757, 7.606], [1.927, 7.797, 8.744], [-5.648, 7.656, 8.838], [-1.957, 3.702, 8.85], [-5.774, 3.863, 8.886], [-1.981, 7.74, 8.931], [0.084, 3.222, 9.985], [0.041, 8.259, 10.083], [-0.064, 0.758, 10.104], [-3.881, 3.082, 10.2], [-3.871, 7.713, 10.389], [2.287, 6.265, 11.824], [-5.365, 5.321, 11.952], [-1.626, 3.027, 12.324], [-1.731, 8.06, 12.515], [-2.853, 10.585, 13.242], [1.075, 8.339, 13.427], [-2.738, 5.497, 13.453], [1.102, 3.76, 13.578], [-0.909, 4.855, 15.839], [-4.813, 6.796, 15.885], [-2.897, 10.672, 16.08], [-1.92, 7.788, 16.023], [0.973, 8.738, 16.169], [-3.863, 3.901, 16.178], [-0.049, 1.89, 16.194], [1.974, 5.904, 16.153], [0.01, 2.039, 19.054], [-3.86, 3.901, 19.031], [1.927, 5.792, 18.991], [-1.928, 7.769, 18.99], [0.946, 8.72, 19.132], [-2.869, 10.624, 19.161], [-0.948, 4.884, 18.909], [-4.821, 6.806, 18.992]]}}], "notes_on_the_results": {"notes": ["the search could add or remove atoms at the chemical potentials given, as if from a reservoir, and the interface energy includes what that gained; had the two crystals been their only source, with pure elements left over, the same cells would give 1.40 J/m², or less if those elements reacted in turn"]}, "run_times": ["structure search with the learned potential PET-MAD, 2 runs (131 to 152 atoms): 628 to 740 s each on 16 vCPUs (AMD EPYC).", "r²SCAN relaxation in our DFT code, 2 runs (131 to 152 atoms): 113 to 180 s each on 16 vCPUs (AMD EPYC, Intel Xeon).", "r²SCAN single point in our DFT code (152 atoms): 262 s on 16 vCPUs (AMD EPYC).", "r²SCAN single point in our DFT code (131 atoms): 140 s on 16 vCPUs (Intel Xeon)."]}